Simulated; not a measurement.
{"formula": "YN", "space_group": "Fm-3m", "property": "relaxed structure and ground state", "method": {"name": "vdW-DF2", "program": "VASP 6.6.1", "in_general": "The crystal is relaxed with density functional theory in VASP, a plane-wave PAW code, using vdW-DF2, a nonlocal van der Waals functional, with spin. DFT starts from a learned potential's guess (PET-MAD or PET-OMat) where that lies near the starting structure, and from the starting structure too where the guess goes far. A few collinear magnetic orders are tried wherever a moment survives, and the relaxation keeps the starting symmetry unless such an order lowers it. All this is at 0 K, for perfectly ordered crystals, without zero-point energy, spin–orbit coupling or a Hubbard U. VASP gives the energies, forces and stresses, and our own optimiser moves the atoms and the cell, with the stress corrected for the finite cutoff."}, "values": {"volume_Å3_per_atom": 15.47, "density_g_per_cm3": 5.52, "formation_energy_eV_per_atom": -1.852, "band_gap_eV": 0.44, "least_direct_gap_eV": 0.84, "magnetic_order": "none"}, "structure": {"cell": {"a": 4.983}, "sites": [["Y", "4a", 0, 0, 0], ["N", "4b", 0.5, 0.5, 0.5]], "relaxed_in": "vdW-DF2", "starting_structure": "a measured one from the Crystallography Open Database", "before_relaxation": {"space_group": "Fm-3m", "cell": {"a": 4.894}, "sites": [["Y", "4a", 0, 0, 0], ["N", "4b", 0.5, 0.5, 0.5]]}}, "measured": ["Measured at an unlisted temperature: a = 4.894 Å (High Temperatures-High Pressures 22, 453, 1990; COD 1538753). The relaxed volume is 5.6% larger."], "notes_on_the_results": {"notes": ["Relaxed YN: space group Fm-3m, 2 atoms in the primitive cell, 15.47 Å³ per atom, 5.52 g/cm³", "Neighbours: Y has 6 N at 2.49 Å and 12 Y at 3.52 Å [YN₆ octahedron]. N has 6 Y at 2.49 Å.", "Formation energy: −1.852 eV per atom, from hcp Y (space group P6_3/mmc) and N₂ molecules.", "Magnetism: no moments survive from a start with parallel spins.", "Band gap (vdW-DF2): 0.44 eV, indirect, from Γ to X. The least direct gap is 0.84 eV, at X."]}, "run_times": {"this_calculation": ["VASP, vdW-DF2 single point, 3 runs (2 atoms): from 11 s (9×9×9 k-mesh) to 26 s (12×12×12 k-mesh) on 16 vCPUs, summing to 57 s.", "The learned potential PET-OMat, finite-difference Hessian to precondition DFT's relaxation (2 atoms): 9 s on 4 vCPUs (AMD EPYC).", "VASP, vdW-DF2 relaxation (2 atoms, 7×7×7 k-mesh, 3 steps): 25 s on 16 vCPUs (AMD EPYC).", "VASP, vdW-DF2 single point with band energies (2 atoms, 9×9×9 k-mesh, bands at 145 k-points): 25 s on 16 vCPUs (AMD EPYC).", "Together these used 29 vCPU-minutes."]}}